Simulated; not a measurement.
{"formula": "CsNpTiS4", "space_group": "P-1", "property": "effective masses", "method": {"name": "r²SCAN+rVV10 without spin–orbit coupling or phonons, as the bare bands' conductivity masses, averaged over each edge's carriers at 300 K", "program": "The DFT code and BoltzTraP2 26.3.1"}, "notes": ["A carrier's mass is the harmonic mean over directions.", "The distance to the next band is the least at one k-point, among the states within 0.1 eV of the edge.", "The moments are held in their order, which a real crystal may have lost at 300 K. Another order, even of nearly the same energy, can halve or double a heavy mass.", "Values are capped at 50 mₑ. A heavier mass is only rough, and the interpolation's noise can make it far too light.", "In reality an actinide's 5f bands are much changed by spin–orbit coupling and by correlation, which are left out, so the figures for any edge that is made of them are only a rough guide.", "Coordinates of k are in the reciprocal axes of the conventional cell.", "The remaining notes are on the crystal's structure and ground state.", "A partly filled 5f shell has several states in r²SCAN, and a calculation can end in one that is up to 0.1 eV per atom above the lowest, with another gap and another ranking of the magnetic orders. An order of the 5f electrons can distort a crystal far more here than it really does: in our tests it strained a cubic one by 3.5%.", "The ground state's moments on neptunium are the spins alone, without the orbital moments that spin–orbit coupling brings. The real moments on neptunium, and their order, may be quite different, or they may vanish.", "r²SCAN puts the filled 5f levels of neptunium too high and the empty ones too low, so the real gap may be much wider than r²SCAN's.", "With spin–orbit coupling a gap in r²SCAN+rVV10 is usually too narrow, so it needn't be nearer the real one than the gap without.", "r²SCAN+rVV10 can choose the wrong magnetic order, or give one to a crystal that really has none."], "caution": "Some of these results are doubtful; see the notes after them.", "structure": {"cell": {"a": 6.703, "b": 6.823, "c": 9.421, "alpha": 89.36, "beta": 70.58, "gamma": 81.82}, "sites": [["Cs", "2i", 0.2313, 0.2492, 0.0585], ["Np", "2i", 0.2756, 0.2965, 0.5479], ["Ti", "2i", 0.2754, 0.7555, 0.3342], ["S", "2i", 0.0644, 0.7169, 0.5697], ["S", "2i", 0.0694, 0.7601, 0.1885], ["S", "2i", 0.4736, 0.5159, 0.7127], ["S", "2i", 0.4849, 0.9949, 0.3166]], "relaxed_in": "r²SCAN+rVV10", "starting_structure": "a calculated one from the Alexandria database"}, "values": {"electron_mass_mₑ": 4.3, "electron_masses_by_direction_mₑ": {"at 19° from the normal to the ac plane": 2.9, "at 18° from a": 4.4, "at 3° from the normal to the ab plane": 8.4}, "electron_density_of_states_mass_mₑ": 6.3, "effective_density_of_conduction_states_at_300_K_per_cm3": 3.9e+20, "conduction_bottom_at": "near k = (0.33, 0.04, 0.05)", "distance_to_the_next_conduction_band_of_its_spin_eV": 0.08, "hole_mass_mₑ": 13, "hole_masses_by_direction_mₑ": {"along b": 4.6, "at 8° from a": "over 50", "normal to the ab plane": "over 50"}, "hole_density_of_states_mass_mₑ": 14, "effective_density_of_valence_states_at_300_K_per_cm3": 1.3e+21, "valence_top_at": "zone-boundary point k = (0.5, 0, 0)", "distance_to_the_next_valence_band_of_its_spin_eV": 0.01}, "ground_state": {"method": "r²SCAN+rVV10", "program": "dft", "energy_above_hull_meV_per_atom": 30, "magnetic_order": "antiferromagnetic"}, "notes_on_the_results": {"notes": ["The valence band comes within 0.02 eV of its top at a point near k = (0.33, 0.04, 0.05) too.", "Holes, whose edge lies at the zone-boundary point k = (0.5, 0, 0): 4.57 mₑ along b, 63 at 8° from a and 930 normal to the ab plane, with a harmonic mean of 12.7. Their band comes within 0.02 eV of that edge at a point near k = (0.33, 0.04, 0.05), where the gap counts as direct. Their density-of-states mass, with all bands and valleys, is 13.8 mₑ. At the edge's own wavevector, the next band of its spin lies 0.13 eV lower. Among the states within 0.1 eV of the edge, that vertical distance falls to about 0.01 eV.", "HSE06 puts the conduction bottom at zone-boundary point k = (0.5, 0.5, 0), so the electrons' masses may differ from these.", "The gap of these bands, 1.38 eV, is well under HSE06's, 2.45, so their edges may be other states than the real ones, or have other shapes.", "The remaining notes are on the crystal's structure and ground state.", "The crystal's relaxation began in space group P2_1/m with 14 atoms in the primitive cell, and didn't keep that symmetry."], "on_the_method": {"known_error": "We have no test on magnets or on bands as narrow as its electrons' and holes', whose masses depend strongly on the functional, and whose real carriers often hop as small polarons."}}, "run_times": {"this_property": ["r²SCAN+rVV10 single point with band energies, 6 runs (14 atoms, 120 k-points, spin-polarised): from 84 s (bands at 1 k-point) to 5.9 min (bands at 320 k-points) on 16 vCPUs, summing to 24 min.", "BoltzTraP2, band interpolation and Boltzmann transport (14 atoms, 20 bands, 443 irreducible k-points): 10 s on 4 vCPUs (AMD EPYC).", "Together these used 6.3 vCPU-hours."]}}